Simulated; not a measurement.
{"formula": "BaCo(SeO3)2", "space_group": "Pnma", "property": "Bader charges", "method": {"name": "r²SCAN+U (U = 2.3 eV on Co), with Bader's analysis of the density", "program": "our DFT code", "known_error": "In our tests on over 100 crystals, our DFT code's and VASP's mean charges of an element differed by 0.01 e in the median, and by about 0.3 e at most, in perchlorates, where our DFT code's match a calculation with all the electrons."}, "notes": ["Sites are numbered by element in the order of the structure's list, and are given only where an element's atoms differ by 0.05 e or more.", "A Bader charge is not an oxidation state: in a salt it's usually smaller, and in an alloy it also counts how the atoms share the space.", "Our own script averages the atoms' charges, and gives any maximum of the density on a bond between two like atoms of a non-metal or metalloid to those atoms.", "The remaining notes are on the crystal's structure and ground state.", "In our tests on oxides, the gap in r²SCAN with a U missed measured ones by 0.5 eV on average, and was about as often too wide as too narrow.", "r²SCAN+U can choose the wrong magnetic order, or give one to a crystal that really has none."], "structure": {"cell": {"a": 15.088, "b": 5.497, "c": 7.28}, "sites": [["Ba", "4c", 0.1178, 0.25, 0.0759], ["Co", "4c", 0.3754, 0.25, 0.2066], ["Se", "4c", 0.0149, 0.25, 0.6285], ["Se", "4c", 0.2314, 0.25, 0.5323], ["O", "4c", 0.3429, 0.25, 0.4862], ["O", "4c", 0.4065, 0.25, 0.9281], ["O", "8d", 0.0242, 0.0117, 0.7791], ["O", "8d", 0.2262, 0.0094, 0.6789]], "relaxed_in": "r²SCAN+U (U = 2.3 eV on Co)", "starting_structure": "a calculated one from the Materials Project"}, "values": {"mean_charges_e": {"Ba": 1.69, "Co": 1.45, "Se": 2.0, "O": -1.19}, "charges_of_unlike_sites_e": {"O1": -1.19, "O2": -1.15, "O3": -1.2, "O4": -1.2}, "mean_basin_volumes_Å3": {"Ba": 25.1, "Co": 9.3, "Se": 14.5, "O": 14.6}}, "ground_state": {"method": "r²SCAN+U", "program": "our DFT code", "energy_above_hull_meV_per_atom": 0, "magnetic_order": "antiferromagnetic"}, "run_times": {"this_property": ["Our DFT code, r²SCAN+U single point with Bader charges (40 atoms, 64 k-points, spin-polarised): 3.6 min on 16 vCPUs (AMD EPYC)."]}}